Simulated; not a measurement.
{"material": "amorphous As₄₁Ge₂₈Te₂₄Se₇", "family": "selector and phase-change alloys", "design": {"base": "As", "second": "Ge", "second_percent": 28, "third": "Se", "third_percent": 7, "fourth": "Te", "fourth_percent": 24}, "nominal_atomic_percent": {"As": 41.0, "Ge": 28.0, "Se": 7.0, "Te": 24.0}, "method": "One cell of this glass, which learned potentials quenched from the melt and DFT then relaxed. One cell's values scatter about the glass's. The melts were cooled under a load, which was chosen to bring six trial glasses near their measured densities. So fast a quench leaves more disorder than a real glass has, and the composition may really crystallise or unmix. VASP then calculated the cells in r²SCAN+rVV10 at one k-point, without spin. A cell counts as relaxed if no force is over 0.15 eV/Å. A learned potential proposes how the ions follow a strain or a field, and directions in which it slides are pinned. That can leave one cell's modulus a fifth too high. The moduli are Voigt's averages, an upper bound. Neighbours are counted within 0.4 Å of the sum of their covalent radii but not across four-membered rings, and their means are over the atoms. The mean bond length averages each kind of bond's median. The formation energy is from the elements' crystals and molecules, whose runs had their own cutoff and k-meshes, with no correction. The electrons' responses are plain r²SCAN's. The spectrum is of independent electrons on a finer mesh, with the empty bands raised by HSE06's shift. Tauc's line is fitted where α is 100,000 to 400,000 per cm. The index is at 1550 nm, from that spectrum alone. The index leaves out the defects' absorption, below the Tauc gap or under 0.25 eV in r²SCAN. A nearly gapless cell's index can be a fifth from the others'.", "check_against_measurements": {"summary": "Against measurements on chalcogenide films and glasses, this method's mean error, and its root-mean-square error in a change, were: density 3% low and 4% (32 cases, and 1 with no value); Young's modulus 14% low and 20% (32 cases); index 7% high and 11% (18 cases); dielectric constant κ 4% high and 24% (8 cases, and 2 with no value); Tauc gap 22% low and 29% (27 cases). Over amorphous materials of all sorts, they were 1% high and 2% for 50 bond lengths, and 1% high and 13% for 53 coordination numbers. Between like materials the Tauc gap did no better than predicting no change. There were too few cases to judge dielectric constant κ. No formation energy or thermal conductivity was compared.", "properties": {"density": {"bar": "met", "least_change_taken_as_resolved": "10%"}, "Young's modulus": {"bar": "missed, with an error in a change of 20%, against a bar of 13% and 44% for predicting no change", "least_change_taken_as_resolved": "22%"}, "refractive index": {"bar": "missed, with an error in a change of 11%, against a bar of 3.5% and 22% for predicting no change", "least_change_taken_as_resolved": "13%"}, "mean bond length": {"bar": "missed, with an error in a change of 2.7% among films, against a bar of 2% and 22% for predicting no change", "least_change_taken_as_resolved": "4%"}, "mean coordination number": {"bar": "missed, with an error in a change of 13% (15% among films), against a bar of 10% and 69% for predicting no change", "least_change_taken_as_resolved": "17%"}}, "failed": {"Tauc gap, between like materials": "an error in a change of 29%, against a bar of 9% and 24% for predicting no change"}}, "atoms_in_the_cell": {"As": 40, "Ge": 27, "Se": 7, "Te": 23}, "density_g_per_cm3": 5.058, "youngs_modulus_gpa": 31.743, "mean_coordination": 3.01, "mean_bond_length_angstrom": 2.543, "formation_energy_ev_per_atom": 0.073, "bulk_modulus_gpa": 21.914, "shear_modulus_gpa": 12.61, "failures": [], "structure_from_the_learned_potential": {"cubic_cell_side_angstrom": 14.104, "positions_angstrom": {"As": [[10.09, 5.741, 0.841], [11.208, 9.661, 11.589], [9.407, 0.873, 8.651], [3.13, 7.612, 11.449], [1.828, 6.85, 2.552], [7.669, 7.969, 1.959], [0.697, 9.772, 10.185], [10.178, 6.074, 10.46], [7.839, 1.071, 3.177], [2.127, 12.877, 8.179], [7.611, 11.923, 2.17], [1.186, 9.019, 1.471], [8.363, 6.533, 12.044], [3.349, 1.748, 9.655], [13.297, 2.945, 1.168], [13.411, 7.694, 9.905], [5.186, 11.635, 10.153], [2.186, 4.557, 11.615], [6.161, 10.713, 0.606], [2.453, 10.244, 3.267], [10.917, 4.273, 7.868], [5.626, 5.658, 9.698], [12.082, 2.164, 4.634], [4.407, 5.557, 11.908], [8.909, 5.597, 8.364], [13.048, 2.222, 12.866], [10.83, 13.882, 1.593], [11.194, 7.967, 13.403], [3.486, 2.553, 6.027], [3.963, 5.705, 7.974], [7.281, 3.938, 9.224], [10.998, 8.285, 9.578], [4.882, 3.031, 4.03], [9.966, 7.406, 2.689], [11.063, 9.28, 1.413], [8.412, 14.046, 1.037], [2.622, 8.133, 4.614], [2.674, 7.526, 8.979], [11.628, 13.92, 5.167], [3.067, 2.25, 12.067]], "Ge": [[11.689, 0.213, 13.405], [12.512, 5.311, 1.067], [10.174, 3.193, 5.798], [4.669, 9.613, 2.281], [6.213, 5.988, 2.259], [11.182, 2.131, 2.293], [4.689, 12.519, 13.996], [5.854, 1.657, 10.147], [13.81, 7.064, 7.549], [9.278, 3.873, 2.169], [2.636, 4.083, 9.23], [0.979, 0.96, 12.093], [1.007, 1.517, 3.202], [0.672, 8.875, 6.009], [1.491, 10.463, 7.925], [6.909, 7.655, 10.462], [7.593, 11.028, 9.858], [5.998, 13.542, 3.02], [11.51, 14.04, 7.703], [13.361, 11.777, 10.342], [0.511, 13.835, 9.875], [2.677, 0.558, 4.785], [13.127, 8.681, 2.644], [7.441, 4.021, 11.837], [8.16, 12.869, 8.296], [1.117, 13.187, 13.691], [9.167, 13.954, 4.898]], "Se": [[8.396, 1.582, 6.477], [12.841, 9.679, 4.814], [13.049, 1.276, 8.958], [2.704, 11.447, 13.215], [13.158, 6.267, 3.209], [4.51, 0.283, 1.329], [7.734, 8.964, 8.641]], "Te": [[11.497, 11.545, 8.522], [4.537, 12.794, 4.994], [0.462, 13.199, 2.048], [13.534, 6.703, 13.235], [5.221, 9.164, 11.806], [11.524, 6.438, 6.447], [1.553, 4.09, 5.09], [4.171, 7.258, 1.049], [6.464, 8.973, 4.091], [12.931, 11.968, 12.994], [0.764, 13.461, 6.062], [8.696, 4.83, 4.519], [10.006, 3.169, 11.868], [0.406, 4.426, 7.813], [3.98, 9.516, 7.893], [9.706, 0.373, 11.718], [8.447, 11.699, 5.978], [2.831, 3.379, 2.313], [5.169, 5.579, 4.608], [6.021, 13.455, 11.969], [5.723, 13.788, 8.25], [6.856, 3.765, 1.028], [8.844, 10.721, 12.176]]}}, "structure_relaxed_by_dft": {"cubic_cell_side_angstrom": 14.048, "positions_angstrom": {"As": [[10.023, 5.696, 0.814], [11.258, 9.708, 11.585], [9.503, 0.87, 8.512], [2.981, 7.486, 11.271], [1.772, 6.86, 2.526], [7.584, 7.926, 1.976], [0.725, 9.755, 10.175], [10.075, 6.169, 10.458], [7.621, 1.066, 3.08], [2.329, 12.799, 8.182], [7.525, 11.867, 2.178], [1.09, 9.067, 1.492], [8.236, 6.552, 12.008], [3.886, 1.468, 10.081], [13.209, 2.944, 1.171], [13.327, 7.743, 9.761], [5.242, 11.753, 9.986], [2.173, 4.397, 11.36], [6.151, 10.53, 0.611], [2.444, 10.309, 3.244], [10.839, 4.451, 7.807], [5.526, 5.595, 9.63], [12.083, 2.211, 4.538], [4.291, 5.49, 11.821], [8.758, 5.651, 8.365], [13.08, 2.264, 12.822], [10.712, 13.801, 1.534], [11.13, 7.957, 13.338], [3.356, 2.549, 6.072], [3.901, 5.456, 7.906], [7.2, 3.903, 9.124], [10.921, 8.383, 9.555], [4.648, 3.028, 3.953], [9.851, 7.3, 2.699], [10.935, 9.25, 1.445], [8.249, 13.965, 0.978], [2.503, 8.18, 4.606], [2.609, 7.318, 8.758], [11.701, 13.902, 5.11], [3.165, 2.292, 12.273]], "Ge": [[11.703, 0.247, 13.332], [12.439, 5.32, 1.131], [10.155, 3.221, 5.76], [4.635, 9.548, 2.314], [6.085, 5.937, 2.171], [11.083, 2.099, 2.234], [4.613, 12.267, 13.949], [6.291, 1.536, 10.59], [13.579, 7.2, 7.338], [9.167, 3.815, 2.132], [2.654, 3.496, 8.997], [1.113, 0.955, 12.236], [0.87, 1.546, 3.222], [0.563, 9.018, 5.967], [1.571, 10.448, 7.924], [6.763, 7.634, 10.397], [7.65, 10.943, 9.827], [5.83, 13.45, 2.977], [11.673, 0.072, 7.604], [13.494, 11.885, 10.322], [0.782, 13.926, 9.857], [2.573, 0.548, 4.804], [13.003, 8.673, 2.682], [7.529, 3.91, 11.691], [8.378, 12.734, 8.258], [1.247, 13.158, 13.9], [9.173, 13.858, 4.719]], "Se": [[8.418, 1.537, 6.385], [12.686, 9.836, 4.733], [13.278, 1.393, 8.79], [2.625, 11.271, 13.154], [13.036, 6.26, 3.306], [4.198, 0.09, 1.263], [7.757, 8.876, 8.6]], "Te": [[11.706, 11.614, 8.427], [4.579, 12.852, 5.131], [0.253, 13.084, 2.28], [13.515, 6.804, 13.302], [4.988, 9.141, 11.653], [11.144, 6.707, 6.457], [1.348, 4.113, 5.325], [4.047, 7.238, 0.973], [6.401, 8.858, 4.149], [13.001, 11.993, 12.986], [0.773, 13.235, 6.077], [8.485, 4.701, 4.487], [10.116, 3.213, 11.559], [0.312, 4.723, 7.848], [3.992, 9.408, 7.806], [9.83, 0.367, 11.545], [8.639, 11.574, 5.958], [2.716, 3.234, 2.105], [4.975, 5.569, 4.525], [6.243, 13.116, 12.078], [5.988, 13.873, 8.345], [6.762, 3.719, 0.918], [8.879, 10.722, 12.182]]}}, "run_times": ["melt and quench on a learned NEP in LAMMPS, and an anneal on PET-MAD-S 1.6, 6 runs (97 to 103 atoms): 899 to 1,317 s each on 4 vCPUs (AMD EPYC).", "r²SCAN+rVV10 relaxation in VASP, 6 runs (97 to 103 atoms): 510 to 1,717 s each on 16 vCPUs (AMD EPYC).", "r²SCAN response to a field in VASP, 3 runs (97 to 103 atoms): 1,983 to 5,047 s each on 16 vCPUs (AMD EPYC, Intel Xeon).", "r²SCAN+rVV10 force constants in VASP (97 atoms): 632 s on 16 vCPUs (AMD EPYC).", "r²SCAN+rVV10 elastic constants in VASP, 6 runs (97 to 103 atoms): 623 to 1,215 s each on 16 vCPUs (AMD EPYC, Intel Xeon).", "HSE06 levels in VASP, 4 runs (97 to 103 atoms): 201 to 217 s each on 16 vCPUs (AMD EPYC, Intel Xeon).", "r²SCAN optical spectrum in VASP, 4 runs (97 to 103 atoms): 295 to 524 s each on 16 vCPUs (AMD EPYC, Intel Xeon).", "r²SCAN response to a field in VASP, with no result: 3,492 s on 16 vCPUs (Intel Xeon)."]}